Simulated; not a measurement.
{"defect": "interstitial O", "place": "2.2 Å into the amorphous InGa₃Zn₂O₈ from interface 1, amorphous InGa₃Zn₂O₈ under amorphous Al₂O₃", "stack": "amorphous Al₂O₃ on amorphous InGa₃Zn₂O₈", "series": ["interstitial O beside site 216 in a stack of amorphous Al₂O₃ on amorphous InGaZnO₄, and in stacks made from the same glass, by the channel's share of In among In and Ga", "interstitial O in a stack of amorphous Al₂O₃ on amorphous InGa₃Zn₂O₈, by its depth at interface 1, amorphous InGa₃Zn₂O₈ under amorphous Al₂O₃"], "model": "The clean cell has 270 atoms and is 11.0 × 11.0 Å in the plane. It repeats 14 Å of amorphous InGa₃Zn₂O₈ and 11 Å of amorphous Al₂O₃, with no vacuum. The periodic stack has 14 Å of amorphous InGa₃Zn₂O₈ and 11 Å of amorphous Al₂O₃, with two abrupt interfaces and no hydrogen. Both glasses were melted and quenched together, with walls to keep their cations from mixing, on the learned potential NEP89, and then annealed on the learned potential PET-MAD, while a restraint kept the layers from polarising along the normal. This one was chosen from 8 that r²SCAN relaxed, by their energies, gaps, built-in fields and odd coordinations. It was quenched as InGaZnO₄, and Ga then replaced half of the In, evenly in depth and on the sites with fewer neighbours. r²SCAN aged it by keeping whichever of 1022 local disturbances lowered it, and relaxed its atoms and its period at a fixed area. The glass rearranged on that replacement, with atoms moving by up to 2.2 Å, so a site may have other neighbours than in the InGaZnO₄ stack. It is one model of many possible local structures.", "method": "Plane-wave PAW DFT in our DFT code, with waves that fade out about a cutoff of 510 eV and end at 561, the one k-point (¼, ¼, ¼) and 0.01 eV of Gaussian smearing. The meta-GGA r²SCAN and the screened hybrid HSE06 each relaxed all the atoms, at a fixed lattice. The learned potential PET-MAD, which knows no charge, relaxed 104 starts near this site and proposed 32 forms. Rough neutral single points, and then the relaxed states' orbitals, suggested which charges could be stable with the Fermi level between about 0.0 and 4.4 eV on HSE06's scale below. No charge past ±4 was tried, nor past ±2 in a cell that differs from the clean one only by an O atom or an added H. r²SCAN relaxed the likeliest forms, and some that were built by rule, with the charge +2, +1, 0, −1 or −2. In each charge that it held, it also relaxed any new form among the lowest two that another learned potential found from those forms and 32 or more distortions. That search had two rounds, whose starts and forms are counted together, repeats included. The second had more and other distortions, and handed up to twice as many forms to r²SCAN. Where the added atom had taken a like atom's site, the atoms were numbered anew so that the interstitial comes last, if that centred the model of the images better or let a lower form at the same place count. HSE06 relaxed the lowest of them and further starts, with the charge +2, +1, 0, −1 or −2. Each charge's lowest state was then solved again, in every functional, with a free spin and a search for lower electronic states. A charge counts only if it stays at the defect. Its periodic images are removed by this study's own solution of Komsa and Pasquarello's model, with a Gaussian charge and a fitted dipole between layers of calculated permittivity, lined up at the far atoms. As a check, HSE06 relaxed each state again in a cell of twice the area, without that search. A layer's band edges are calculated apart, in the same functional on a k-mesh, and lined up by the potential at its inner atoms. They are the bulk material's, and lack a thin layer's confinement, though a monolayer's are those of the lone sheet. A crystal's have r²SCAN's shift from spin–orbit coupling, which nothing else has, and a glass's lie in the tails of its bands. No energy has vibrations or temperature.", "known_errors": "Against 10 measured levels of dangling bonds at Si and SiC under SiO₂, HSE06 was 0.58 eV off on average (28% of the gap). That failed our check, as it did no better between like cases than predicting no change. On Si its +1/0 levels were on average 0.31 eV too low (28%), and its 0/−1 levels 0.13 eV too high (12%). On SiC those of a C adatom over a second-layer C, which may not be the measured centre, were 2.01 eV too high (62%). Against 46 measured levels of main-group defects in bulk crystals, placed in the middle of such stacks' channels, HSE06 gave a value for 43, and was 0.13 eV off on average (7% of the gap). That missed our marks, but beat predicting no change between like cases. Against 24 measured levels of transition metals placed likewise, HSE06 was 0.18 eV off on average (13% of the gap). That passed our check. Against 9 measured levels in insulators, which are less surely assigned, HSE06 gave a value for 7, and was 0.54 eV off on average (8% of the insulator's calculated gap), mostly too low. That missed our marks, but beat predicting no change between like cases. Against 36 measured valence offsets at insulators, HSE06 was 0.73 eV off on average (36% of their size), mostly too low. That missed our marks, but beat predicting no change between like cases. HSE06's isotropic hyperfine couplings were a median of 22% from 9 measured ones. That missed our marks, but beat predicting no change between like cases. A 4×4 k-mesh moved r²SCAN's formation energies of seven defects by up to 0.03 eV (about 1%) in a stack on Si that is 12 Å wide, and a Si vacancy's by 0.18 eV (about 5%) in one of 11 Å. The search for forms had one round unless the method says two, and it can miss a lower one, above all in a glass. After one round, a harder search put some charge over 0.1 eV lower in r²SCAN in 18 of 70 random defects, by 0.55 eV on average (19% of those formation energies) and up to 1.3. After two, a third round did so in 8 of 50 others, by 0.47 eV on average (23% of those formation energies) and up to 1.0. A state with fewer than two unpaired electrons had our DFT code's light search for lower electronic states, and its standard one lowered none of 180 such states. In 139 defects, VASP's r²SCAN levels on the same structures differed by 0.02 eV on average (0.8% of the first layer's HSE06 gap).", "notes": ["In HSE06's charge 0 the stack has rebonded well beyond the defect, and an atom over 5 Å away has moved by over 1 Å. Its energy and levels include that rearrangement.", "In a cell of twice the area, charge +2 relaxed to other bonds, which is part of its change there.", "In HSE06's charge 0 the atoms that have moved or rebonded reach nearly or right across the cell, so that form may need its own periodic images. A cell of twice the area gave no check of it.", "A level within about 1 eV of an edge of amorphous InGa₃Zn₂O₈ may be that of a carrier which the glass traps by itself, beside the defect.", "In HSE06 the valence band of amorphous Al₂O₃ reaches into the gap of amorphous InGa₃Zn₂O₈, to 0.25 eV, so a level or a Fermi level under that lies in that band."], "conventions": "Edges, levels and orbitals count from each functional's own valence edge of amorphous InGa₃Zn₂O₈, where that layer comes nearest to the defect. A formation energy has the Fermi level there, and exchanges atoms with O₂ molecules. Atoms keep their numbers in the clean stack. The near atoms' places count from the defect's centre, with z across the layers. Each is at its periodic image nearest that, so a bond may cross the cell's edge. An IAO charge is an atom's charge in our DFT code's intrinsic atomic orbitals. A distortion includes any shift of whole layers against each other, which so small a cell can exaggerate.", "band_edges_eV": {"HSE06": {"amorphous InGa₃Zn₂O₈": {"valence": 0.0, "conduction": 2.86}, "amorphous Al₂O₃": {"valence": 0.25, "conduction": 5.69}}, "HISS": {"amorphous InGa₃Zn₂O₈": {"valence": 0.0, "conduction": 3.81}, "amorphous Al₂O₃": {"valence": 0.19, "conduction": 6.69}}, "TASK": {"amorphous InGa₃Zn₂O₈": {"valence": 0.0, "conduction": 2.71}, "amorphous Al₂O₃": {"valence": 0.14, "conduction": 6.26}}, "r²SCAN": {"amorphous InGa₃Zn₂O₈": {"valence": 0.0, "conduction": 1.71}, "amorphous Al₂O₃": {"valence": 0.18, "conduction": 4.55}}}, "lowest held charges as the Fermi level rises through the gap of amorphous InGa₃Zn₂O₈": {"HSE06": ["+2", "0", "−2"], "HISS": ["+2", "0", "−2"], "TASK": ["+2", "+1", "−2"], "r²SCAN": ["+1", "0", "−2"]}, "charge_transition_levels": [{"charges": "+2/+1", "eV": {"HSE06": 1.36, "HISS": 1.94, "TASK": 0.29}, "against amorphous InGa₃Zn₂O₈": {"in the gap": ["HSE06", "HISS", "TASK"]}, "in_HSE06": {"both_charges_can_be_the_lowest": false, "mass_weighted_distortion_angstrom_root_u": 14.5, "note": "The two charges differ in their bonds, so the distortion and any relaxation energy include that rebonding, which may have a barrier.", "from the edges of amorphous InGa₃Zn₂O₈, eV": {"over_valence": 1.36, "under_conduction": 1.5}, "from the edges of amorphous Al₂O₃, eV": {"over_valence": 1.12, "under_conduction": 4.32}, "at the fixed atoms of charge +2": {"vertical_level_eV": 3.53, "relaxation_energy_eV": 2.16}, "eV in a cell of twice the area": 1.28}}, {"charges": "+2/0", "eV": {"HSE06": 1.34, "HISS": 1.76, "TASK": 0.54}, "against amorphous InGa₃Zn₂O₈": {"in the gap": ["HSE06", "HISS", "TASK"]}, "in_HSE06": {"both_charges_can_be_the_lowest": true, "mass_weighted_distortion_angstrom_root_u": 26.3, "note": "The two charges differ in their bonds, so the distortion and any relaxation energy include that rebonding, which may have a barrier.", "from the edges of amorphous InGa₃Zn₂O₈, eV": {"over_valence": 1.34, "under_conduction": 1.52}, "from the edges of amorphous Al₂O₃, eV": {"over_valence": 1.09, "under_conduction": 4.34}}}, {"charges": "+1/0", "eV": {"HSE06": 1.32, "HISS": 1.58, "TASK": 0.79, "r²SCAN": 0.48}, "against amorphous InGa₃Zn₂O₈": {"in the gap": ["HSE06", "HISS", "TASK", "r²SCAN"]}, "in_HSE06": {"both_charges_can_be_the_lowest": false, "mass_weighted_distortion_angstrom_root_u": 22.3, "note": "The two charges differ in their bonds, so the distortion and any relaxation energy include that rebonding, which may have a barrier.", "from the edges of amorphous InGa₃Zn₂O₈, eV": {"over_valence": 1.32, "under_conduction": 1.54}, "from the edges of amorphous Al₂O₃, eV": {"over_valence": 1.07, "under_conduction": 4.37}, "at the fixed atoms of charge +1": {"vertical_level_eV": 3.56, "relaxation_energy_eV": 2.25}}}, {"charges": "0/−1", "eV": {"HSE06": 2.46, "HISS": 3.44, "TASK": 0.66, "r²SCAN": 1.04}, "against amorphous InGa₃Zn₂O₈": {"in the gap": ["HSE06", "HISS", "TASK", "r²SCAN"]}, "in_HSE06": {"both_charges_can_be_the_lowest": false, "mass_weighted_distortion_angstrom_root_u": 27.3, "note": "The two charges differ in their bonds, so the distortion and any relaxation energy include that rebonding, which may have a barrier.", "from the edges of amorphous InGa₃Zn₂O₈, eV": {"over_valence": 2.46, "under_conduction": 0.4}, "from the edges of amorphous Al₂O₃, eV": {"over_valence": 2.21, "under_conduction": 3.23}}}, {"charges": "0/−2", "eV": {"HSE06": 2.06, "HISS": 2.78, "TASK": 0.68, "r²SCAN": 0.96}, "against amorphous InGa₃Zn₂O₈": {"in the gap": ["HSE06", "HISS", "TASK", "r²SCAN"]}, "in_HSE06": {"both_charges_can_be_the_lowest": true, "mass_weighted_distortion_angstrom_root_u": 28.5, "note": "The two charges differ in their bonds, so the distortion and any relaxation energy include that rebonding, which may have a barrier.", "from the edges of amorphous InGa₃Zn₂O₈, eV": {"over_valence": 2.06, "under_conduction": 0.8}, "from the edges of amorphous Al₂O₃, eV": {"over_valence": 1.81, "under_conduction": 3.63}}}, {"charges": "−1/−2", "eV": {"HSE06": 1.66, "HISS": 2.13, "TASK": 0.71, "r²SCAN": 0.88}, "against amorphous InGa₃Zn₂O₈": {"in the gap": ["HSE06", "HISS", "TASK", "r²SCAN"]}, "in_HSE06": {"both_charges_can_be_the_lowest": false, "mass_weighted_distortion_angstrom_root_u": 6.3, "note": "The two charges differ in their bonds, so the distortion and any relaxation energy include that rebonding, which may have a barrier.", "from the edges of amorphous InGa₃Zn₂O₈, eV": {"over_valence": 1.66, "under_conduction": 1.21}, "from the edges of amorphous Al₂O₃, eV": {"over_valence": 1.41, "under_conduction": 4.03}, "at the fixed atoms of charge −1": {"vertical_level_eV": 3.32, "relaxation_energy_eV": 1.66}, "at the fixed atoms of charge −2": {"vertical_level_eV": 0.47, "relaxation_energy_eV": 1.19}, "eV in a cell of twice the area": 1.6}}], "U = E(q+1) + E(q−1) − 2E(q), in eV, by q": {"+1": {"HSE06": -0.04, "HISS": -0.36, "TASK": 0.5}, "0": {"HSE06": 1.14, "HISS": 1.86, "TASK": -0.13, "r²SCAN": 0.56}, "−1": {"HSE06": -0.8, "HISS": -1.3, "TASK": 0.05, "r²SCAN": -0.17}}, "charge_states": [{"charge": "+2", "formation_energy_eV": {"HSE06": -2.02, "HISS": -3.12}, "in_HSE06": {"net_spin_moment_mu_B": 2, "atoms": [{"atom": "O271", "bonds_angstrom": {"O138": 1.192}, "iao_charge": 0.1}, {"atom": "O138", "bonds_angstrom": {"O271": 1.192}, "iao_charge": 0.02, "iao_charge_in_the_clean_stack": -0.92}, {"atom": "Ga3", "bonds_angstrom": {"O266": 1.801, "O246": 1.852, "O268": 1.869, "O103": 1.879}, "bond_angles_degrees": [89.2, 100.9, 106.2, 112.3, 113.9, 127.3], "iao_charge": 1.08, "iao_charge_in_the_clean_stack": 1.11}, {"atom": "Ga14", "bonds_angstrom": {"O264": 1.801, "O84": 1.838, "O115": 1.984, "O260": 1.992}, "bond_angles_degrees": [81.1, 103.6, 106.0, 115.2, 117.3, 128.4], "iao_charge": 1.1, "iao_charge_in_the_clean_stack": 1.12}, {"atom": "In31", "bonds_angstrom": {"O130": 2.058, "O70": 2.103, "O112": 2.116, "O206": 2.205, "O106": 2.307}, "iao_charge": 1.28, "iao_charge_in_the_clean_stack": 1.26}, {"atom": "O117", "bonds_angstrom": {"Ga8": 1.852, "Ga7": 2.066, "Ga25": 2.094}, "bond_angles_degrees": [94.8, 109.9, 123.3], "iao_charge": -0.77, "iao_charge_in_the_clean_stack": -0.8}, {"atom": "In33", "bonds_angstrom": {"O237": 2.008, "O247": 2.038, "O243": 2.091, "O242": 2.198}, "bond_angles_degrees": [91.6, 100.6, 103.7, 109.1, 110.1, 134.5], "iao_charge": 1.16, "iao_charge_in_the_clean_stack": 1.18}, {"atom": "O224", "bonds_angstrom": {"Zn50": 1.936, "Ga6": 1.958, "In38": 2.079, "Zn56": 2.112}, "bond_angles_degrees": [91.0, 91.4, 94.1, 109.2, 113.3, 149.9], "iao_charge": -1.05, "iao_charge_in_the_clean_stack": -0.94}], "new_bonds_angstrom": {"Ga3–O103": 1.88, "Ga7–O117": 2.07, "Ga14–O115": 1.98, "Zn56–O224": 2.11, "Zn56–O241": 2.04, "Zn59–O90": 1.98, "O138–O271": 1.19, "Al150–O236": 2.23, "Al157–O230": 2.27}, "broken_bonds_angstrom": {"Ga3–O138": 2.73, "Ga14–O138": 2.95, "In31–O117": 2.79, "In33–O224": 3.01, "Zn41–O103": 2.65, "Zn56–O90": 2.82, "Zn56–O206": 2.87, "Zn59–O138": 2.52, "Zn59–O241": 2.51}, "largest_move_of_a_host_atom_angstrom": {"within 5 Å": 1.01, "beyond": 0.46}, "hirshfeld_spins": {"O271": 0.99, "O138": 0.91}, "hyperfine_couplings_MHz": [{"atom": "O271", "isotope": "O-17", "isotropic": -41.0, "principal_values": [-95.8, -84.2, 57.0]}, {"atom": "O138", "isotope": "O-17", "isotropic": -39.1, "principal_values": [-92.3, -76.0, 51.0]}, {"atom": "Ga3", "isotope": "Ga-69", "isotropic": -4.7, "principal_values": [-5.5, -5.5, -3.2]}, {"atom": "Zn59", "isotope": "Zn-67", "isotropic": -1.9, "principal_values": [-2.7, -2.2, -0.8]}], "localised_orbitals": [{"eV": 2.71, "spin": "down", "filling": 0.0, "share_on_the_near_atoms": 0.98, "largest_shares": {"O271": 0.49, "O138": 0.41}}, {"eV": 2.95, "spin": "down", "filling": 0.0, "share_on_the_near_atoms": 0.98, "largest_shares": {"O138": 0.47, "O271": 0.47}}], "included_correction_for_periodic_images_eV": 0.16, "near_atoms_angstrom": {"O112": [0.22, 0.42, 0.57], "In31": [1.03, -1.42, -0.08], "Al179": [-0.15, -0.07, 2.23], "Zn59": [0.59, 2.27, 0.39], "O75": [-1.08, -0.18, -2.55], "O206": [1.57, -0.92, -2.16], "O216": [-1.92, -0.57, 2.01], "O106": [0.13, -2.08, 1.94], "O130": [2.86, -0.71, 0.51], "Zn56": [0.04, 1.44, -2.76], "O90": [2.02, 2.34, -0.97], "O70": [0.16, -3.06, -1.07], "O134": [1.5, -0.18, 3.03], "O138": [-1.86, 2.86, 0.49], "O62": [-0.45, 1.51, 3.11], "Ga11": [-1.72, -2.44, 1.83], "Ga6": [-2.76, 0.69, -2.68], "O84": [0.61, 3.98, 1.33], "O266": [-3.4, 2.13, -1.65], "O117": [2.34, -3.53, 1.19], "O271": [-2.02, 4.03, 0.3], "O224": [-1.74, 1.96, -3.76], "Ga25": [1.42, -3.21, 3.04], "O237": [1.1, 1.56, -4.34], "O246": [-4.72, 0.35, 0.45], "Ga3": [-4.4, 2.07, -0.16], "Ga8": [4.02, -2.75, 1.18], "In38": [-1.86, 3.84, -2.9], "Ga14": [-0.62, 4.55, 2.57], "O260": [-2.14, 3.54, 3.36], "O242": [0.87, -1.31, -5.23], "O264": [-1.27, -4.78, 2.38], "O268": [-4.46, 3.33, 1.22], "O103": [4.96, 2.72, -0.8], "In33": [0.05, 0.65, -5.79], "Ga7": [2.03, 5.43, 1.19], "O115": [0.17, 4.15, 4.35], "Zn50": [-2.95, 1.73, -5.26], "O243": [-1.96, 0.17, -6.06], "O247": [0.93, 1.05, -7.59]}}, "change of HSE06's formation energy in a cell of twice the area, eV": 0.05}, {"charge": "+1", "formation_energy_eV": {"HSE06": -0.66, "HISS": -1.18, "r²SCAN": 0.16}, "in_HSE06": {"net_spin_moment_mu_B": 1, "atoms": [{"atom": "O271", "bonds_angstrom": {"O138": 1.308, "Ga14": 2.003}, "bond_angles_degrees": [106.9], "iao_charge": -0.17}, {"atom": "O138", "bonds_angstrom": {"O271": 1.308, "Ga3": 2.142}, "bond_angles_degrees": [99.6], "iao_charge": -0.26, "iao_charge_in_the_clean_stack": -0.92}, {"atom": "Ga14", "bonds_angstrom": {"O264": 1.79, "O84": 1.855, "O260": 1.912, "O271": 2.003}, "bond_angles_degrees": [89.7, 91.9, 102.9, 108.0, 119.9, 130.2], "iao_charge": 1.12, "iao_charge_in_the_clean_stack": 1.12}, {"atom": "Zn59", "bonds_angstrom": {"O112": 1.905, "O84": 2.008, "O241": 2.072, "O90": 2.264}, "bond_angles_degrees": [71.2, 93.8, 99.8, 102.1, 129.9, 130.3], "iao_charge": 1.52, "iao_charge_in_the_clean_stack": 1.53}], "new_bonds_angstrom": {"Ga3–O103": 2.0, "Ga14–O271": 2.0, "Zn59–O90": 2.26, "O138–O271": 1.31}, "broken_bonds_angstrom": {"Ga14–O138": 2.69, "Zn59–O138": 2.33}, "largest_move_of_a_host_atom_angstrom": {"within 5 Å": 0.59, "beyond": 0.15}, "hirshfeld_spins": {"O271": 0.5, "O138": 0.44}, "hyperfine_couplings_MHz": [{"atom": "O271", "isotope": "O-17", "isotropic": -48.3, "principal_values": [-235.0, 42.9, 47.2]}, {"atom": "O138", "isotope": "O-17", "isotropic": -44.0, "principal_values": [-209.1, 36.2, 41.1]}, {"atom": "Ga14", "isotope": "Ga-69", "isotropic": -20.3, "principal_values": [-22.7, -22.1, -16.0]}, {"atom": "Ga3", "isotope": "Ga-69", "isotropic": -14.3, "principal_values": [-14.9, -14.5, -13.4]}], "localised_orbitals": [{"eV": -0.14, "spin": "down", "filling": 1.0, "share_on_the_near_atoms": 0.7, "largest_shares": {"O271": 0.26, "O138": 0.25, "O266": 0.07, "O112": 0.04}}, {"eV": 2.87, "spin": "down", "filling": 0.0, "share_on_the_near_atoms": 0.98, "largest_shares": {"O271": 0.48, "O138": 0.42}}], "included_correction_for_periodic_images_eV": 0.06, "near_atoms_angstrom": {"O112": [0.22, 0.32, 0.49], "In31": [1.17, -1.56, 0.03], "Al179": [-0.15, -0.06, 2.18], "Zn59": [0.18, 2.19, 0.13], "Zn56": [0.74, 0.98, -2.44], "O75": [-0.91, -0.16, -2.62], "O206": [1.63, -0.91, -2.13], "O106": [0.08, -2.04, 1.98], "O216": [-1.96, -0.51, 2.0], "O130": [2.98, -0.61, 0.44], "O90": [2.02, 2.13, -1.19], "O70": [0.22, -3.11, -1.1], "O138": [-2.08, 2.52, 0.6], "O134": [1.55, -0.12, 2.95], "Ga11": [-1.76, -2.35, 1.79], "O62": [-0.46, 1.5, 3.1], "O241": [-0.24, 3.19, -1.63], "O84": [0.58, 3.75, 1.33], "O271": [-2.11, 3.82, 0.63], "Ga3": [-4.06, 2.13, -0.13], "Ga14": [-0.95, 4.39, 2.17], "O260": [-2.15, 3.53, 3.38], "O264": [-1.24, -4.84, 2.26]}}, "change of HSE06's formation energy in a cell of twice the area, eV": -0.03, "higher_forms_without_the_electronic_search": {"r²SCAN": [{"eV_higher": 0.35, "net_spin_moment_mu_B": 1, "new_bonds_angstrom": {"Ga3–O103": 2.2, "In31–O271": 2.33, "Ga39–O72": 2.19, "Zn56–O271": 2.29, "O112–O271": 1.33}, "broken_bonds_angstrom": {"In31–O112": 3.05}}, {"eV_higher": 0.49, "net_spin_moment_mu_B": 1, "new_bonds_angstrom": {"Ga3–O103": 2.16, "Ga39–O72": 2.16, "Zn56–O271": 2.19, "Zn59–O271": 1.98, "O112–O271": 1.32}, "broken_bonds_angstrom": {"Zn59–O112": 3.0}}]}}, {"charge": "0", "formation_energy_eV": {"HSE06": 0.66, "HISS": 0.39, "r²SCAN": 0.63}, "in_HSE06": {"net_spin_moment_mu_B": 0, "atoms": [{"atom": "O271", "bonds_angstrom": {"O112": 1.491, "Al179": 1.859, "In31": 2.225}, "bond_angles_degrees": [66.2, 114.1, 124.2], "iao_charge": -0.49}, {"atom": "Ga14", "bonds_angstrom": {"O264": 1.813, "O84": 1.818, "O115": 1.928, "O260": 1.967}, "bond_angles_degrees": [84.8, 103.7, 108.4, 110.2, 114.1, 130.9], "iao_charge": 1.11, "iao_charge_in_the_clean_stack": 1.12}, {"atom": "O138", "bonds_angstrom": {"Al179": 1.771, "Ga3": 1.845, "Zn59": 1.961}, "bond_angles_degrees": [93.2, 125.0, 135.0], "iao_charge": -0.98, "iao_charge_in_the_clean_stack": -0.92}, {"atom": "Ga25", "bonds_angstrom": {"O122": 1.867, "O225": 1.872, "O106": 1.874, "O229": 1.898}, "bond_angles_degrees": [94.1, 99.4, 105.0, 113.7, 118.3, 119.9], "iao_charge": 1.16, "iao_charge_in_the_clean_stack": 1.15}, {"atom": "O117", "bonds_angstrom": {"Ga8": 1.847, "Ga7": 2.021, "In31": 2.27}, "bond_angles_degrees": [105.6, 126.0, 127.7], "iao_charge": -0.81, "iao_charge_in_the_clean_stack": -0.8}, {"atom": "In31", "bonds_angstrom": {"O130": 2.058, "O70": 2.098, "O106": 2.155, "O271": 2.225, "O117": 2.27, "O206": 2.447}, "iao_charge": 1.25, "iao_charge_in_the_clean_stack": 1.26}, {"atom": "O112", "bonds_angstrom": {"O271": 1.491, "Al179": 1.856, "Zn59": 2.112}, "bond_angles_degrees": [66.4, 86.1, 108.2], "iao_charge": -0.58, "iao_charge_in_the_clean_stack": -1.03}, {"atom": "O82", "bonds_angstrom": {"Al172": 1.848, "Al153": 1.885, "Al176": 2.039, "Al171": 2.282}, "bond_angles_degrees": [88.5, 90.8, 91.0, 99.4, 100.4, 170.5], "iao_charge": -0.89, "iao_charge_in_the_clean_stack": -0.87}], "new_bonds_angstrom": {"Ga7–O117": 2.02, "Ga11–O264": 2.2, "Ga14–O115": 1.93, "In31–O271": 2.23, "O82–Al176": 2.04, "O112–O271": 1.49, "O134–Al182": 1.78, "O138–Al179": 1.77, "Al179–O271": 1.86}, "broken_bonds_angstrom": {"Ga14–O138": 3.52, "Ga25–O117": 2.85, "In31–O112": 3.14, "O82–Al149": 2.7, "O106–Al179": 3.3, "O115–Al182": 2.96, "O134–Al179": 3.23}, "largest_move_of_a_host_atom_angstrom": {"within 5 Å": 1.28, "beyond": 1.06}, "included_correction_for_periodic_images_eV": 0.0, "near_atoms_angstrom": {"O271": [0.0, 0.0, 0.0], "O112": [0.65, 1.16, 0.68], "Al179": [-0.95, 0.65, 1.46], "In31": [1.2, -1.87, 0.03], "Zn56": [0.79, 0.87, -2.47], "O216": [-2.04, -0.69, 1.8], "O138": [-1.92, 1.95, 0.74], "O206": [1.63, -0.99, -2.21], "Zn59": [-0.35, 2.92, 0.09], "O130": [2.86, -0.69, 0.34], "O75": [-0.92, -0.17, -2.86], "O106": [0.29, -2.38, 1.92], "O90": [2.12, 2.07, -1.57], "O62": [-0.57, 1.45, 3.06], "O70": [0.26, -3.27, -1.22], "Ga11": [-1.6, -2.54, 1.87], "O134": [1.77, 0.15, 3.11], "Ga3": [-3.61, 2.06, 0.0], "O117": [2.59, -3.54, 0.69], "O84": [0.46, 4.3, 1.2], "Ga25": [1.33, -3.22, 3.22], "Ga8": [4.17, -2.72, 1.16], "Al171": [1.87, -0.58, 4.82], "Ga14": [-0.68, 4.69, 2.57], "O260": [-2.11, 3.62, 3.39], "O229": [2.54, -2.19, 4.27], "O264": [-1.38, -4.64, 2.5], "O122": [0.13, -3.72, 4.56], "Ga7": [2.13, -5.49, 1.0], "O225": [1.8, -4.98, 2.8], "O82": [4.01, 0.17, 4.51], "O115": [0.22, 4.47, 4.26], "Al172": [4.52, -1.58, 4.19], "Al153": [-5.36, 1.06, 4.19], "Al176": [4.32, 0.24, 6.52]}}, "higher_forms_without_the_electronic_search": {"HSE06": [{"eV_higher": 0.3, "net_spin_moment_mu_B": 0, "new_bonds_angstrom": {"Ga3–O103": 2.11, "Ga14–O271": 1.86, "O138–O271": 1.48}, "broken_bonds_angstrom": {"Ga14–O138": 2.53}}], "r²SCAN": [{"eV_higher": 0.18, "net_spin_moment_mu_B": 0, "new_bonds_angstrom": {"Ga3–O103": 2.13, "Ga14–O271": 1.87, "O138–O271": 1.52}, "broken_bonds_angstrom": {"Ga14–O138": 2.53}}, {"eV_higher": 0.22, "net_spin_moment_mu_B": 0, "new_bonds_angstrom": {"Ga3–O103": 2.19, "In31–O271": 2.19, "In33–O75": 2.43, "Ga39–O72": 2.24, "Zn56–O271": 2.14, "O82–Al176": 2.17, "O112–O271": 1.48}, "broken_bonds_angstrom": {"In31–O112": 2.83, "Zn56–O75": 2.31, "O82–Al149": 2.62}}, {"eV_higher": 0.37, "net_spin_moment_mu_B": 0, "new_bonds_angstrom": {"Ga3–O103": 2.2, "In33–O75": 2.38, "Ga39–O72": 2.23, "Zn56–O271": 2.06, "Zn59–O271": 1.94, "O82–Al176": 2.18, "O112–O271": 1.47}, "broken_bonds_angstrom": {"Zn56–O75": 2.39, "Zn59–O112": 2.7, "O82–Al149": 2.58}}, {"eV_higher": 0.67, "net_spin_moment_mu_B": 0, "new_bonds_angstrom": {"Ga3–O103": 2.23, "In31–O271": 2.16, "Ga39–O72": 2.19, "O112–O271": 1.51, "Al179–O271": 1.88}, "broken_bonds_angstrom": {"In31–O112": 3.11, "O106–Al179": 2.66}}, {"eV_higher": 0.86, "net_spin_moment_mu_B": 0, "new_bonds_angstrom": {"Ga3–O271": 1.91, "In40–O246": 2.37, "Zn47–O271": 1.91, "O246–O271": 1.48}, "broken_bonds_angstrom": {"Ga3–O246": 2.89, "Zn47–O246": 2.43}}, {"eV_higher": 1.18, "net_spin_moment_mu_B": 0, "new_bonds_angstrom": {"Ga3–O103": 2.22, "Ga11–O271": 1.9, "Ga18–O271": 2.07, "Ga29–O261": 2.29, "In40–O246": 2.49, "Zn44–O271": 2.11, "Zn47–O271": 1.96, "O82–Al176": 2.15, "O98–Al182": 2.12, "Al192–O216": 1.9}, "broken_bonds_angstrom": {"Ga25–O106": 2.77, "O82–Al149": 2.61, "O98–Al192": 2.47}}, {"eV_higher": 1.38, "net_spin_moment_mu_B": 2, "new_bonds_angstrom": {"Ga14–O271": 1.92, "Zn47–O204": 2.2, "O98–Al182": 2.02, "O138–Al192": 2.03, "Al192–O216": 1.92}, "broken_bonds_angstrom": {"Ga14–O138": 2.86, "Ga25–O106": 2.48, "O98–Al192": 2.93, "Al179–O216": 2.7}}]}}, {"charge": "−1", "formation_energy_eV": {"HSE06": 3.11, "HISS": 3.83, "r²SCAN": 1.68}, "in_HSE06": {"net_spin_moment_mu_B": 1, "atoms": [{"atom": "O271", "bonds_angstrom": {"Ga11": 1.869, "Zn47": 2.031, "Ga18": 2.034, "Zn44": 2.085}, "bond_angles_degrees": [90.8, 92.5, 99.2, 103.2, 136.6, 143.4], "iao_charge": -0.97}, {"atom": "O193", "bonds_angstrom": {"Zn43": 1.956, "Ga11": 2.019, "Zn44": 2.071}, "bond_angles_degrees": [95.0, 121.8, 124.7], "iao_charge": -0.76, "iao_charge_in_the_clean_stack": -1.07}, {"atom": "Ga25", "bonds_angstrom": {"O117": 1.867, "O225": 1.901, "O122": 1.916, "O229": 1.92}, "bond_angles_degrees": [87.4, 90.2, 98.2, 112.8, 124.1, 143.7], "iao_charge": 1.17, "iao_charge_in_the_clean_stack": 1.15}, {"atom": "O106", "bonds_angstrom": {"Ga11": 1.832, "Al179": 1.875, "In31": 2.145}, "bond_angles_degrees": [91.4, 99.5, 129.2], "iao_charge": -0.83, "iao_charge_in_the_clean_stack": -0.79}, {"atom": "O82", "bonds_angstrom": {"Al172": 1.89, "Al153": 1.91, "Al171": 2.106, "Al176": 2.127}, "bond_angles_degrees": [86.8, 92.2, 93.8, 95.4, 96.6, 172.3], "iao_charge": -0.87, "iao_charge_in_the_clean_stack": -0.87}, {"atom": "Al149", "bonds_angstrom": {"O105": 1.735, "O134": 1.749, "O204": 1.768, "O130": 1.782}, "bond_angles_degrees": [92.3, 95.6, 114.6, 115.7, 115.7, 118.1], "iao_charge": 1.29, "iao_charge_in_the_clean_stack": 1.29}, {"atom": "O98", "bonds_angstrom": {"Al174": 1.867, "Al157": 1.879, "Al154": 1.958, "Al182": 2.106}, "bond_angles_degrees": [87.8, 87.9, 92.1, 96.3, 110.9, 171.4], "iao_charge": -0.89, "iao_charge_in_the_clean_stack": -0.9}, {"atom": "Al192", "bonds_angstrom": {"O226": 1.793, "O62": 1.824, "O215": 1.88, "O216": 1.894, "O260": 2.017}, "iao_charge": 1.29, "iao_charge_in_the_clean_stack": 1.3}], "new_bonds_angstrom": {"Ga3–O103": 2.17, "Ga11–O271": 1.87, "Ga18–O271": 2.03, "In40–O246": 2.47, "Zn44–O271": 2.09, "Zn47–O271": 2.03, "O82–Al176": 2.13, "O98–Al182": 2.11, "Al192–O216": 1.89}, "broken_bonds_angstrom": {"Ga25–O106": 2.79, "O82–Al149": 2.63, "O98–Al192": 2.45}, "largest_move_of_a_host_atom_angstrom": {"within 5 Å": 0.63, "beyond": 0.28}, "hirshfeld_spins": {"O193": 0.63, "O264": 0.25}, "hyperfine_couplings_MHz": [{"atom": "O193", "isotope": "O-17", "isotropic": -82.3, "principal_values": [-297.8, 25.2, 25.6]}, {"atom": "O264", "isotope": "O-17", "isotropic": -111.9, "principal_values": [-198.1, -69.0, -68.4]}, {"atom": "O271", "isotope": "O-17", "isotropic": -16.3, "principal_values": [-41.3, -3.9, -3.6]}, {"atom": "Zn43", "isotope": "Zn-67", "isotropic": -21.0, "principal_values": [-23.0, -20.5, -19.4]}], "localised_orbitals": [{"eV": 2.83, "spin": "down", "filling": 0.0, "share_on_the_near_atoms": 0.67, "largest_shares": {"O193": 0.55, "O264": 0.22}}], "included_correction_for_periodic_images_eV": 0.03, "near_atoms_angstrom": {"O112": [0.28, 0.49, 0.4], "In31": [1.06, -1.52, -0.04], "Al179": [-0.13, 0.05, 2.07], "Zn59": [-0.28, 2.26, 0.03], "O106": [-0.27, -1.76, 1.63], "O75": [-0.82, -0.16, -2.58], "Zn56": [0.9, 0.99, -2.39], "O206": [1.69, -0.95, -2.14], "O216": [-2.05, 0.01, 2.17], "O130": [2.96, -0.63, 0.31], "Ga11": [-2.1, -1.93, 1.64], "O134": [1.54, -0.25, 2.91], "O70": [0.31, -3.19, -1.19], "O62": [-0.34, 1.55, 3.08], "O90": [2.36, 2.12, -1.41], "O138": [-2.05, 2.89, 0.61], "Al149": [3.02, -0.08, 2.0], "O117": [2.16, -2.95, 1.28], "O105": [3.58, 1.52, 1.63], "O271": [-3.8, -1.71, 0.9], "Al192": [-2.12, 1.4, 3.46], "O193": [-2.36, -3.64, 0.61], "Zn43": [-1.55, -4.03, -1.13], "Zn47": [-4.18, -0.06, 2.02], "Ga25": [1.61, -3.24, 3.05], "Al182": [0.69, 2.46, 4.23], "Ga18": [-4.81, -0.91, -0.68], "O204": [4.3, -1.24, 2.4], "Al171": [1.91, -0.53, 4.73], "O215": [-2.14, 0.08, 4.8], "O260": [-2.22, 3.41, 3.34], "O226": [-3.9, 1.58, 3.3], "O122": [0.09, -3.61, 4.15], "O229": [2.64, -2.24, 4.32], "Al154": [-0.61, 0.4, 5.65], "Zn44": [-4.41, -3.71, 0.88], "O82": [3.87, 0.17, 4.47], "O98": [-1.02, 2.3, 5.45], "O225": [1.77, -5.12, 2.79], "Al172": [4.54, -1.57, 4.19], "Al157": [-1.43, 4.08, 4.98], "Al153": [-5.45, 1.05, 4.23], "Al174": [-0.62, 2.78, 7.21], "Al176": [4.27, 0.24, 6.56]}}, "change of HSE06's formation energy in a cell of twice the area, eV": 0.02, "higher_forms_without_the_electronic_search": {"HSE06": [{"eV_higher": 0.66, "net_spin_moment_mu_B": 1, "new_bonds_angstrom": {"Ga3–O271": 1.98, "Zn47–O204": 2.07, "O98–Al182": 2.13, "Al164–O216": 1.99, "Al192–O271": 1.89}, "broken_bonds_angstrom": {"Ga6–O258": 2.69, "Ga25–O106": 3.11, "Zn47–O226": 2.35, "O98–Al192": 2.56, "Al179–O216": 3.33}}], "r²SCAN": [{"eV_higher": 0.72, "net_spin_moment_mu_B": 1, "new_bonds_angstrom": {"Ga3–O271": 1.95, "In40–O246": 2.45, "Zn47–O204": 2.08, "O98–Al182": 2.14, "Al164–O216": 2.01, "Al192–O271": 1.88}, "broken_bonds_angstrom": {"Ga6–O258": 2.52, "Ga25–O106": 3.12, "Zn47–O226": 2.35, "O98–Al192": 2.59, "Al179–O216": 3.36}}, {"eV_higher": 0.79, "net_spin_moment_mu_B": 1, "new_bonds_angstrom": {"Ga11–O271": 2.0, "In31–O271": 2.15, "Ga39–O72": 2.2, "O82–Al176": 2.07}, "broken_bonds_angstrom": {"O82–Al149": 2.69}}, {"eV_higher": 0.95, "net_spin_moment_mu_B": 1, "new_bonds_angstrom": {"Ga14–O271": 1.88, "Ga29–O104": 2.17, "Ga29–O261": 2.25, "Zn47–O204": 2.07, "O98–Al182": 2.01, "O138–Al192": 1.87, "Al164–O216": 2.28, "Al192–O216": 1.9}, "broken_bonds_angstrom": {"Ga6–O258": 2.49, "Ga14–O138": 3.0, "Ga25–O106": 2.88, "Zn47–O226": 2.35, "O98–Al192": 3.07, "Al179–O216": 3.09, "Al192–O260": 2.53}}]}}, {"charge": "−2", "formation_energy_eV": {"HSE06": 4.77, "HISS": 5.96, "r²SCAN": 2.55}, "in_HSE06": {"net_spin_moment_mu_B": 0, "atoms": [{"atom": "O271", "bonds_angstrom": {"Ga18": 1.944, "Zn47": 1.948, "Ga11": 1.971, "Zn44": 2.164}, "bond_angles_degrees": [87.2, 94.1, 94.7, 108.9, 132.1, 146.8], "iao_charge": -0.99}, {"atom": "Ga6", "bonds_angstrom": {"O75": 1.849, "O266": 1.85, "O85": 1.916, "O224": 1.93}, "bond_angles_degrees": [89.2, 90.7, 99.4, 105.9, 130.3, 148.4], "iao_charge": 1.06, "iao_charge_in_the_clean_stack": 1.05}, {"atom": "O258", "bonds_angstrom": {"Zn50": 1.893, "Zn41": 1.976, "In23": 2.033}, "bond_angles_degrees": [104.8, 105.5, 127.6], "iao_charge": -1.09, "iao_charge_in_the_clean_stack": -1.04}, {"atom": "Ga25", "bonds_angstrom": {"O117": 1.866, "O225": 1.905, "O122": 1.912, "O229": 1.933}, "bond_angles_degrees": [88.0, 90.5, 97.5, 112.2, 123.1, 145.1], "iao_charge": 1.17, "iao_charge_in_the_clean_stack": 1.15}, {"atom": "O106", "bonds_angstrom": {"Al179": 1.857, "Ga11": 1.878, "In31": 2.138}, "bond_angles_degrees": [91.6, 101.1, 127.1], "iao_charge": -0.84, "iao_charge_in_the_clean_stack": -0.79}, {"atom": "Zn44", "bonds_angstrom": {"O193": 1.922, "O74": 1.952, "O83": 2.044, "O271": 2.164}, "bond_angles_degrees": [73.7, 83.9, 98.4, 110.2, 142.6, 165.0], "iao_charge": 1.52, "iao_charge_in_the_clean_stack": 1.52}, {"atom": "O253", "bonds_angstrom": {"Ga8": 1.878, "Ga18": 1.995, "Zn53": 2.039, "Ga30": 2.176}, "bond_angles_degrees": [94.1, 94.5, 106.0, 114.8, 114.9, 129.6], "iao_charge": -0.88, "iao_charge_in_the_clean_stack": -0.94}, {"atom": "O82", "bonds_angstrom": {"Al172": 1.892, "Al153": 1.911, "Al176": 2.095, "Al171": 2.11}, "bond_angles_degrees": [87.2, 92.0, 94.4, 95.2, 97.2, 172.4], "iao_charge": -0.87, "iao_charge_in_the_clean_stack": -0.87}], "new_bonds_angstrom": {"Ga3–O103": 2.3, "Ga11–O271": 1.97, "Ga18–O271": 1.94, "Ga29–O261": 2.25, "Ga30–O253": 2.18, "Ga39–O72": 2.2, "In40–O246": 2.43, "Zn44–O271": 2.16, "Zn47–O271": 1.95, "O82–Al176": 2.09, "O98–Al182": 2.12, "Al192–O216": 1.89}, "broken_bonds_angstrom": {"Ga6–O258": 2.62, "Ga25–O106": 2.81, "Zn44–O253": 2.78, "O82–Al149": 2.68, "O98–Al192": 2.51}, "largest_move_of_a_host_atom_angstrom": {"within 5 Å": 0.76, "beyond": 0.36}, "included_correction_for_periodic_images_eV": 0.17, "near_atoms_angstrom": {"O112": [0.3, 0.5, 0.43], "In31": [1.04, -1.51, -0.03], "Al179": [-0.16, 0.03, 2.07], "Zn59": [-0.25, 2.27, 0.03], "O106": [-0.31, -1.76, 1.6], "O75": [-0.68, -0.18, -2.38], "Zn56": [1.05, 0.91, -2.37], "O206": [1.8, -1.01, -2.12], "O216": [-2.08, 0.01, 2.13], "O130": [2.93, -0.56, 0.29], "Ga11": [-2.18, -1.95, 1.5], "O134": [1.52, -0.25, 2.92], "O70": [0.35, -3.19, -1.23], "O90": [2.35, 2.12, -1.41], "O62": [-0.35, 1.53, 3.1], "Ga6": [-2.33, 0.64, -2.53], "O138": [-2.01, 2.88, 0.68], "O117": [2.19, -2.92, 1.29], "O85": [-3.45, -0.81, -1.97], "O266": [-3.01, 2.15, -1.7], "O193": [-2.45, -3.41, 0.36], "Ga30": [3.59, -1.48, -2.14], "O271": [-4.04, -1.63, 0.95], "O224": [-1.64, 1.71, -3.97], "Zn47": [-4.24, -0.02, 2.03], "Ga25": [1.6, -3.22, 3.04], "Ga8": [3.99, -2.49, 1.1], "Ga18": [-4.81, -0.83, -0.65], "Al171": [1.9, -0.52, 4.73], "O253": [4.84, -2.3, -0.56], "O122": [0.09, -3.58, 4.15], "O229": [2.63, -2.23, 4.34], "Zn44": [-4.27, -3.78, 0.84], "O82": [3.87, 0.19, 4.5], "O225": [1.78, -5.1, 2.79], "O258": [-4.48, 1.01, -4.0], "Zn50": [-3.16, 1.66, -5.2], "Al172": [4.53, -1.55, 4.18], "Zn41": [-5.12, 2.6, -3.02], "O83": [4.93, -3.94, 1.8], "Zn53": [4.9, -4.17, -1.38], "Al153": [-5.45, 1.07, 4.24], "O74": [-4.98, -5.21, -0.28], "In23": [5.42, -0.3, -5.09], "Al176": [4.26, 0.25, 6.55]}}, "change of HSE06's formation energy in a cell of twice the area, eV": -0.04, "higher_forms_without_the_electronic_search": {"HSE06": [{"eV_higher": 0.05, "net_spin_moment_mu_B": 0, "new_bonds_angstrom": {"Ga3–O103": 2.24, "Ga11–O271": 2.18, "Ga18–O271": 1.91, "Ga29–O261": 2.24, "Ga30–O253": 2.07, "Ga39–O72": 2.22, "Zn44–O271": 2.03, "Zn47–O271": 2.0, "O82–Al176": 2.07}, "broken_bonds_angstrom": {"Ga6–O258": 2.64, "Zn44–O253": 2.85, "O82–Al149": 2.68}}], "r²SCAN": [{"eV_higher": 0.05, "net_spin_moment_mu_B": 0, "new_bonds_angstrom": {"Ga3–O103": 2.24, "Ga11–O271": 2.15, "Ga18–O271": 1.92, "Ga29–O261": 2.22, "Ga30–O253": 2.09, "Ga39–O72": 2.25, "In40–O246": 2.48, "Zn44–O271": 2.04, "Zn47–O271": 2.0, "O82–Al176": 2.08}, "broken_bonds_angstrom": {"Zn44–O253": 2.84, "O82–Al149": 2.68}}, {"eV_higher": 0.19, "net_spin_moment_mu_B": 0, "new_bonds_angstrom": {"Ga3–O216": 1.95, "Ga11–O271": 1.83, "Ga18–O271": 1.99, "Ga24–O110": 2.28, "Ga29–O104": 2.19, "Ga29–O261": 2.24, "Ga39–O72": 2.24, "In40–O246": 2.24, "Zn47–O271": 1.93, "O82–Al176": 2.1, "O98–Al182": 2.22, "Al192–O216": 1.86}, "broken_bonds_angstrom": {"Ga6–O258": 2.85, "Ga11–O216": 3.16, "Ga25–O106": 3.33, "O82–Al149": 2.73, "O98–Al192": 2.39, "Al179–O216": 2.34}}, {"eV_higher": 0.26, "net_spin_moment_mu_B": 0, "new_bonds_angstrom": {"Ga3–O271": 1.81, "Ga29–O104": 2.26, "Ga29–O261": 2.28, "In40–O246": 2.23, "Zn43–O138": 1.91, "Zn59–O271": 2.0, "O82–Al176": 2.08, "O98–Al182": 2.01, "Al192–O216": 1.89, "Al192–O271": 1.87}, "broken_bonds_angstrom": {"Ga3–O246": 3.1, "Ga6–O258": 2.8, "Ga25–O106": 2.87, "Zn43–O70": 3.3, "Zn43–O245": 3.41, "Zn59–O138": 2.94, "O82–Al149": 2.68, "O98–Al192": 3.08, "Al179–O216": 3.02, "Al192–O260": 2.48}}, {"eV_higher": 0.4, "net_spin_moment_mu_B": 0, "new_bonds_angstrom": {"Ga3–O216": 1.87, "Ga11–O271": 1.84, "Ga18–O271": 2.03, "Ga29–O104": 2.2, "Ga29–O261": 2.25, "In40–O246": 2.21, "Zn44–O271": 2.24, "Zn47–O271": 1.95, "O82–Al176": 1.97, "O134–Al182": 2.03}, "broken_bonds_angstrom": {"Ga11–O216": 3.08, "Ga25–O106": 3.54, "O82–Al149": 2.82, "O134–Al179": 2.96}}, {"eV_higher": 0.62, "net_spin_moment_mu_B": 0, "new_bonds_angstrom": {"Ga3–O216": 1.86, "Ga11–O271": 1.81, "Ga29–O104": 2.21, "Ga29–O261": 2.28, "In40–O246": 2.21, "Zn47–O271": 1.86, "O82–Al176": 2.08, "Al164–O271": 1.91, "Al192–O216": 1.85}, "broken_bonds_angstrom": {"Ga3–O246": 2.76, "Ga6–O258": 2.72, "Ga11–O216": 3.42, "Ga25–O106": 3.35, "Zn47–O240": 2.46, "O82–Al149": 2.67, "O98–Al192": 2.48, "Al179–O216": 2.58}}, {"eV_higher": 1.18, "net_spin_moment_mu_B": 0, "new_bonds_angstrom": {"Ga11–O271": 1.88, "In31–O271": 2.07, "Ga39–O72": 2.09, "Zn43–O271": 2.0, "O82–Al176": 2.02}, "broken_bonds_angstrom": {"Zn43–O104": 2.31, "O82–Al149": 2.8}}]}}], "charges_tried_and_not_held": {"r²SCAN": {"+2": "the charge or a change of bonds went elsewhere in the stack"}}, "agreement_of_the_functionals": {"formation_energies_of_one_sign": "4 of 5"}, "run_times": ["r²SCAN relaxation in our DFT code, 42 runs (270 to 271 atoms): 85 to 2,705 s each on 16 vCPUs (AMD EPYC, AMD EPYC 9755, Intel Xeon, Intel Xeon 6975P-C, Intel Xeon Platinum 8259CL).", "search of the defect's forms with the learned potential PET-MAD, 2 runs (271 atoms): 784 to 946 s each on 16 vCPUs (AMD EPYC).", "r²SCAN single point with a search for lower states in our DFT code, 7 runs (270 to 271 atoms): 137 to 577 s each on 16 vCPUs (AMD EPYC, Intel Xeon).", "r²SCAN rough single points on the proposed forms in our DFT code, 8 runs (271 atoms): 101 to 223 s each on 16 vCPUs (AMD EPYC, Intel Xeon).", "r²SCAN relaxation in our DFT code, 6 runs (270 to 271 atoms): 18 to 23 s each on one H100.", "relaxations with a learned potential, and not DFT, 7 runs (271 atoms): 9 to 20 s each on one shared H100.", "HSE06 relaxation in our DFT code, 2 runs (270 to 540 atoms): 25 to 29 s each on one H200.", "HSE06 single point with a search for lower states in our DFT code, 6 runs (270 to 271 atoms): 588 to 1,734 s each on 32 vCPUs (AMD EPYC, Intel Xeon).", "HSE06 relaxation in our DFT code, 4 runs (271 atoms): 795 to 1,389 s each on 32 vCPUs (AMD EPYC, Intel Xeon).", "HSE06 relaxation in our DFT code, 5 runs (271 atoms): 503 to 2,108 s each on 16 vCPUs (Intel Xeon).", "HSE06 relaxation in our DFT code, 6 runs (271 to 541 atoms): 44 to 140 s each on one H100.", "HSE06 single point with a search for lower states in our DFT code, 9 runs (271 atoms): 39 to 158 s each on one H100.", "r²SCAN single point with a search for lower states in our DFT code, 3 runs (271 atoms): 14 to 27 s each on one H100.", "HISS single point with a search for lower states in our DFT code, 5 runs (271 atoms): 54 to 180 s each on one H100.", "HISS single point with a search for lower states in our DFT code (270 atoms): 559 s on 32 vCPUs (AMD EPYC).", "TASK single point with a search for lower states in our DFT code, 5 runs (271 atoms): 13 to 48 s each on one H100.", "TASK single point with a search for lower states in our DFT code (270 atoms): 145 s on 16 vCPUs (AMD EPYC)."]}